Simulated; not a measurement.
{"formula": "SrCuZn2", "space_group": "R3m", "property": "orbital make-up of the electronic states", "method": {"name": "r²SCAN, with Löwdin's projections of the states", "program": "our DFT code", "known_error": "In our tests on 61 crystals, our DFT code and VASP agreed within 0.05 eV on a centre and 1 point on a share nine times in ten, but another choice of orbitals often changes a share by 10 to 60% of itself, and typically moves a centre by 0.1 eV, or by 0.3 for an early metal's d and 0.7 for a metal's p."}, "notes": ["Our DFT code projects the states on free atoms' orbitals, made orthogonal by Löwdin's method, and our own script averages over energy, so counts and shares are approximate.", "A shell's centre is the mean energy of the middle 80% of its filled states, over all its element's atoms, and its marks are the means around their 10% and 90% points. Its count includes its share of the bonds, so a formally empty shell has one too.", "In our tests against measurement (in arXiv:1505.05245 and arXiv:2007.11150), r²SCAN put the d states of Zn and Cd 1.6 to 3.2 eV too high.", "Energies are from the Fermi level, and states are counted down to −12 eV, or −17 for Zn 3d. A shell may have gaps between its marks, so its centre is a mean and needn't be a level. Weight in a distant band can pull a mark far out, and the centre too.", "Densities of states are of both spins, and are converged to about 5%, except beside narrow peaks and in dips. Those at the Fermi level are averaged over about 0.1 eV, so beside a steep edge they take in its tail.", "The empty d shell of Sr is projected on for the shares, and not for the counts.", "The d shell of Sr is wide enough to take in part of the neighbours' states, so its weight at the Fermi level can be too high."], "caution": "Some of these results are doubtful; see the notes after them.", "structure": {"cell": {"a": 4.295, "c": 16.25}, "sites": [["Sr", "3a", 0, 0, 0], ["Cu", "3a", 0, 0, 0.1884], ["Zn", "3a", 0, 0, 0.5096], ["Zn", "3a", 0, 0, 0.8102]], "relaxed_in": "r²SCAN", "starting_structure": "a calculated one from the Alexandria database"}, "values": {"filled_shells": {"Cu 3d": {"electrons_per_atom": 9.8, "centre_eV": -3.14, "lower_mark_eV": -3.8, "upper_mark_eV": -2.6}, "Zn 3d": {"electrons_per_atom": 10.0, "centre_eV": -7.45, "lower_mark_eV": -7.9, "upper_mark_eV": -7.0}}, "states_at_the_fermi_level_per_eV_per_atom": 0.42, "mean_states_per_eV_per_atom_in_ranges_from_the_fermi_level": {"−1.5 to 0 eV": 0.39, "−0.3 to 0 eV": 0.47, "0 to 0.3 eV": 0.43, "0 to 1.5 eV": 0.52}, "shares_at_the_fermi_level_percent": {"Sr 4d": 39, "Cu 3d": 5, "Zn 3d": 1, "the rest": 54}, "states_at_the_fermi_level_per_eV_per_atom_of_its_element": {"Sr 4d": 0.67, "Cu 3d": 0.087, "Zn 3d": 0.008}}, "ground_state": {"method": "r²SCAN", "program": "our DFT code", "energy_above_hull_meV_per_atom": 0, "magnetic_order": "none"}, "notes_on_the_results": {"notes": ["Within 1.5 eV of the Fermi level the density of states, per eV and atom and averaged over about 0.1 eV, is highest (0.68) at +0.65 eV. Within 1.5 eV of the Fermi level it is lowest (0.31) at −1.10 eV.", "The rest of the states lies in shells that aren't named, such as most elements' outer s, or in no orbital, as between the atoms. At the Fermi level it is so large that the named shells are a poor description. Most metals' empty p shells aren't projected on, so their neighbours' counts and shares take in part of that weight."]}, "run_times": {"this_property": ["Our DFT code, r²SCAN single point with density of states, 2 runs (4 atoms, 10×10×10 k-mesh, 18×18×18 k-mesh for the density of states): 19 s each on 16 vCPUs (AMD EPYC).", "Of these, the runs added for the analysis of the shells (methods run: r²SCAN) used 5.1 vCPU-minutes.", "Of these, the runs added for the analysis of the Fermi level (methods run: r²SCAN) used 5.1 vCPU-minutes.", "A calculation may also rest on runs that weren't added for it."]}}